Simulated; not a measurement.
{"formula": "CsLaCdBr6", "space_group": "P-31c", "property": "electric field gradients and quadrupole couplings", "method": {"name": "r²SCAN+rVV10", "program": "dft", "known_error": "In our tests on 74 crystals, 83 quadrupole couplings of various elements lay typically 10% from the measured ones, and within 25% four times in five, though small ones can be far off."}, "notes": ["The gradients are for atoms at rest. Vzz is the tensor's principal value of largest size. A coupling is the size of eQVzz/h, for the isotope's tabulated quadrupole moment Q (Stone, IAEA, INDC(NDS)-0833, 2021).", "The remaining notes are on the crystal's structure and ground state.", "The gap of a halide in r²SCAN+rVV10 is typically 25 to 35% too narrow, by our tests."], "caution": "Some of these results are doubtful; see the notes after them.", "structure": {"cell": {"a": 7.43, "c": 15.386}, "sites": [["Cs", "2b", 0, 0, 0], ["La", "2c", "1/3", "2/3", 0.25], ["Cd", "2d", "2/3", "1/3", 0.25], ["Br", "12i", 0.0164, 0.3865, 0.6414]], "relaxed_in": "r²SCAN+rVV10", "starting_structure": "a calculated one from the Alexandria database"}, "values": {"sites": {"Cs": {"Vzz_1e21_V_per_m2": -2.05, "asymmetry": 0.0, "isotope": "133Cs", "quadrupole_coupling_size_MHz": 0.17, "highest_NQR_line_MHz": 0.036}, "La": {"Vzz_1e21_V_per_m2": 0.68, "asymmetry": 0.0, "isotope": "139La", "quadrupole_coupling_size_MHz": 3.38, "highest_NQR_line_MHz": 0.725}, "Cd": {"Vzz_1e21_V_per_m2": -1.27, "asymmetry": 0.0}, "Br": {"Vzz_1e21_V_per_m2": 10.8, "asymmetry": 0.84, "Vzz_axis": "towards a neighbouring Cd", "isotope": "79Br", "quadrupole_coupling_size_MHz": 80.6, "highest_NQR_line_MHz": 44.8}}}, "ground_state": {"method": "r²SCAN+rVV10", "program": "dft", "energy_above_hull_meV_per_atom": 84, "magnetic_order": "none"}, "notes_on_the_results": {"notes": ["By Löwdin's projections, Br's p orbital along the axis of Vzz holds 1.81 electrons, and the two across it 1.84 each on average. These counts move charge from anions to cations, so they compare only between sites with like neighbours, and to about 0.03 electron. In our tests an imbalance of under 0.2 electron followed the gradient poorly.", "Where the asymmetry is near 1, Vzz's sign and axis say little."]}, "run_times": {"this_property": ["r²SCAN+rVV10 single point with electric field gradients (18 atoms, 75 k-points): 14 s on 16 vCPUs (Intel Xeon).", "r²SCAN+rVV10 single point (18 atoms, 75 k-points): 21 s on 16 vCPUs (Intel Xeon).", "Together these used 9.3 vCPU-minutes."]}}